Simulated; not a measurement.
{"formula": "K2Zn2Be2Si3O11", "space_group": "Imma", "property": "elastic stiffness", "method": {"name": "r²SCAN, from the stresses under strains of about 1% with the atoms relaxed, at 0 K", "program": "dft", "known_error": "In our tests of r²SCAN on semiconductors and insulators without moments, the bulk modulus was typically 6% from the measured one (167 crystals), and the shear modulus 4%, mostly too high (57)."}, "notes": ["The constants are the independent ones, in Voigt's notation, with x along a and y in the plane of a and b.", "The first three moduli are a polycrystal's, as Hill's means of Reuss's and Voigt's bounds, and they give the sound speeds and the Debye temperature. The hydrostatic bulk modulus is a single crystal's, in the limit of zero pressure. The minimum conductivity is Cahill's estimate of what vibrations alone would carry in the same solid fully disordered, at high temperature, and isn't the crystal's.", "An elastically stable crystal can still have unstable vibrations.", "The remaining notes are on the crystal's structure and ground state.", "The gap in r²SCAN is typically 20 to 30% too narrow, by our tests."], "values": {"bulk_modulus_GPa": 109, "shear_modulus_GPa": 49.6, "young_modulus_GPa": 129, "poisson_ratio": 0.3, "elastically_stable": true, "elastic_constants_GPa": {"C11": 186, "C12": 83.2, "C13": 71.6, "C22": 213, "C23": 81.6, "C33": 131, "C44": 53.9, "C55": 59.2, "C66": 42.1}, "density_g_per_cm3": 3.32, "hydrostatic_bulk_modulus_GPa": 106, "bulk_modulus_bounds_GPa": [106, 111], "shear_modulus_bounds_GPa": [48.6, 50.6], "universal_anisotropy_index": 0.26, "bulk_over_shear_modulus": 2.19, "young_moduli_along_x_y_z_GPa": [138, 152, 89.9], "linear_compressibilities_along_x_y_z_per_TPa": [2.65, 1.71, 5.1], "longitudinal_sound_speed_km_per_s": 7.25, "transverse_sound_speed_km_per_s": 3.86, "mean_sound_speed_km_per_s": 4.32, "debye_temperature_K": 559, "minimum_lattice_thermal_conductivity_W_per_m_K": 1.6}, "structure": {"cell": {"a": 6.754, "b": 9.63, "c": 14.974}, "sites": [["K", "4e", 0, 0.25, 0.0507], ["K", "4e", 0, 0.25, 0.6377], ["Zn", "8g", 0.25, 0.0995, 0.25], ["Be", "8f", 0.3255, 0, 0], ["Si", "4e", 0, 0.25, 0.4022], ["Si", "8h", 0, 0.0901, 0.8657], ["O", "4e", 0, 0.25, 0.8259], ["O", "8h", 0, 0.0092, 0.2243], ["O", "8h", 0, 0.1115, 0.464], ["O", "8i", 0.1974, 0.25, 0.3391], ["O", "16j", 0.1995, 0.0652, 0.9209]], "relaxed_in": "r²SCAN", "starting_structure": "a measured one from the Crystallography Open Database"}, "ground_state": {"method": "r²SCAN", "program": "dft", "energy_above_hull_meV_per_atom": 0, "magnetic_order": "none"}, "run_times": {"this_property": ["r²SCAN relaxation in a fixed cell for the elastic constants, 7 runs (40 atoms, 45 k-points): from 11 s (1 step) to 35 s (6 steps) on 16 vCPUs (AMD EPYC), summing to 3.1 min."]}}